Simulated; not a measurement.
{"formula": "In6Sn5", "space_group": "C2/m", "property": "Bader charges", "method": {"name": "r²SCAN, with Bader's analysis of the density", "program": "our DFT code", "known_error": "In our tests on over 100 crystals, our DFT code's and VASP's mean charges of an element differed by 0.01 e in the median, and by about 0.3 e at most, in perchlorates, where our DFT code's match a calculation with all the electrons."}, "notes": ["A Bader charge is not an oxidation state: in a salt it's usually smaller, and in an alloy it also counts how the atoms share the space.", "Our own script averages the atoms' charges, and gives any maximum of the density on a bond between two like atoms of a non-metal or metalloid to those atoms.", "Electrons between the atoms, as in an electride, count as an atom's unless the density has a maximum there.", "The values leave out spin–orbit coupling.", "The remaining notes are on the crystal's structure and ground state.", "r²SCAN puts grey tin, the reference for Sn, about 0.1 eV per atom too far below white tin, the metal (against the real difference in Mehl et al., arXiv:2010.07168). So a metal's formation energy can be about 0.1 eV too high for each Sn atom, as our fit to measured intermetallics also finds, with a wide scatter. That changes its energy above the hull only where elemental Sn is a competing phase."], "caution": "The crystal's structure or ground state is in some doubt; see the notes after the results.", "values": {"mean_charges_e": {"In": 0.12, "Sn": -0.15}, "mean_basin_volumes_Å3": {"In": 26.4, "Sn": 29.0}}, "structure": {"cell": {"a": 6.551, "b": 11.369, "c": 9.263, "beta": 118.35}, "sites": [["In", "4i", 0.4788, 0, 0.7768], ["In", "8j", 0.0225, 0.1383, 0.7061], ["Sn", "2a", 0, 0, 0], ["Sn", "4g", 0, 0.278, 0], ["Sn", "4h", 0, 0.3551, 0.5]], "relaxed_in": "r²SCAN", "starting_structure": "a calculated one from the Alexandria database"}, "ground_state": {"method": "r²SCAN", "program": "our DFT code", "energy_above_hull_meV_per_atom": 84, "magnetic_order": "none"}, "notes_on_the_results": {"notes": ["The remaining notes are on the crystal's structure and ground state.", "The crystal's relaxation moved far from the starting structure."]}, "run_times": {"this_property": ["Our DFT code, r²SCAN single point with Bader charges (11 atoms, 324 k-points): 22 s on 16 vCPUs (Intel Xeon)."]}}